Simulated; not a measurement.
{"material": "amorphous SiO₂/largely crystalline HfO₂ with an oxide layer of 75% Ca and 25% Li", "family": "dipole layers between amorphous silica and largely crystalline hafnia", "design": {"dopant": "Ca", "codopant": "Li", "share": 25}, "added_cations_1e14_per_cm2": {"Ca": 5.44, "Li": 1.81}, "method": "Learned potentials made this structure. NEP89 quenched the two films, and PET-MAD relaxed them, and then, with every mass set to 25 u, melted the middle of the stack at 5000 K, held it at 3200 K for 4.5 ps, cooled it to 1400 K in 9 ps and then to 100 K, and relaxed it. r²SCAN at 500 eV (PAW, Γ point, dipole correction) then relaxed it for up to 12 steps, towards 0.12 eV/Å. Atoms tagged 0 stayed where the potentials put them, and those tagged 2 moved as one body. The undoped stacks' and crystalline oxides' values were calculated beforehand in the DFT code, with the same PAW files. A threshold shift is the vacuum step of a blank, which is the same stack with a layer of HfO₂, less this stack's.", "check_against_measurements": "This method missed its check: for six elements, differences between mean shifts were 0.32 V off, where 0.25 was allowed and predicting no change gives 0.44. That supports a large change's direction, and not its size. The other quantities are unchecked. No measured shift was compared for Ca. No measured shift was compared for Li.", "limits": "There is no silicon channel, gate metal or fixed charge, and the layer was put at the interface by hand. The potentials have no explicit long-range electrostatics. PET-MAD's energies favour large dipoles more than r²SCAN's do, so it probably exaggerates differences between layers. The slab's free faces can set its gap. The melt's height is fixed by an assumed volume for each oxide, which the added thickness mostly repeats.", "note": "This is one small glass. Its step scatters from glass to glass by 0.6 to 1.2 V, depending on the layer, so only the mean of many is a prediction. A state's shares are as the DFT code divides it among the atoms, and another division would give other shares.", "zero_of_the_shifts": "The blank only adds HfO₂ to HfO₂, which should shift nothing, yet its vacuum step lies 0.26 ± 0.05 V from that of the stack with no layer, for an unknown cause. So the zero of these shifts is unsure by about that much, and those from the blank were mostly more negative than the measured ones.", "threshold_shift_of_all_cells_V": {"mean": -0.834, "standard_error": 0.082, "cells": 124, "mean_from_the_stack_with_no_layer": -0.563}, "r2SCAN": {"vacuum_step_hafnia_less_silica_eV": -0.657, "slab_gap_eV": 4.379, "highest_filled_state_shares": {"Si": 0.0, "O": 0.93, "Hf": 0.04, "Ca": 0.02, "Li": 0.01}, "lowest_empty_state_shares": {"Si": 0.0, "O": 0.39, "Hf": 0.6, "Ca": 0.0, "Li": 0.0}, "threshold_shift_V": -0.715, "largest_force_left_eV_per_angstrom": 0.109, "dopants": {"Ca": {"effective_coordination_number": 4.73, "oxygen_bond_angstrom": 2.33, "share_of_its_oxygens_on_Si": 0.5, "share_of_its_oxygens_on_Hf": 0.55}, "Li": {"effective_coordination_number": 2.27, "oxygen_bond_angstrom": 1.889, "share_of_its_oxygens_on_Si": 0.8, "share_of_its_oxygens_on_Hf": 0.6}}, "Si_O_Si_bridges": 42, "oxygens_on_one_Si": 12, "O_O_bonds": 0}, "structure_from_the_learned_potentials": {"cell_angstrom": [10.5, 10.5, 28.0], "elements": "Si Si Si O Si O Si O O O O Si Si Si Si O O Si O Si Si O O Si O Si O O Si O O Si O Si O Si Si O Si Si Si O O O O O O O O Si O O O O Si O O O O O O O O O O O O O O O O O O Hf Hf O O O O O O O O O Hf O O O O O O O O Hf O O O Hf O Hf O O Hf O Hf Hf Hf O O O Hf O O Hf Hf O O Hf O O Hf Hf O O O Hf Hf O O Hf Hf O Hf O O O O Hf Hf O O Hf O O O Ca Ca Li O O O Ca O Ca O Li Ca Ca O", "tags": "101111000111011101011101101001101000010001110000010101001001000001010111211112112111222122212111221211221122222222112222112121111211212112121221111111111111111", "positions_angstrom": [[2.915, 7.122, 11.127], [4.583, 10.281, 5.98], [5.636, 6.162, 10.895], [0.989, 0.396, 11.059], [8.811, 9.094, 13.04], [8.197, 3.887, 9.967], [7.96, 3.932, 8.366], [3.571, 0.845, 5.222], [2.392, 4.998, 7.484], [3.465, 0.245, 12.128], [5.919, 6.93, 9.507], [8.554, 6.425, 11.713], [2.43, 1.911, 5.739], [2.496, 10.308, 10.923], [4.49, 3.256, 10.232], [3.021, 0.568, 9.611], [4.439, 0.126, 7.583], [4.098, 1.668, 12.695], [9.932, 1.533, 7.238], [9.316, 3.655, 11.166], [10.112, 10.298, 10.471], [4.49, 7.002, 11.708], [4.771, 2.489, 8.761], [2.581, 8.69, 15.946], [5.3, 4.63, 10.513], [3.667, 1.329, 8.384], [3.085, 6.478, 9.612], [2.744, 3.464, 5.311], [8.448, 7.494, 6.537], [9.011, 7.498, 12.82], [2.607, 8.71, 10.898], [3.612, 7.319, 6.267], [7.316, 9.671, 13.259], [7.721, 10.218, 5.798], [0.664, 5.128, 5.618], [2.115, 6.365, 8.316], [6.062, 6.389, 8.005], [8.884, 2.655, 12.336], [2.249, 4.91, 5.859], [8.604, 1.15, 8.092], [9.87, 1.815, 5.634], [2.931, 3.466, 10.333], [0.076, 8.959, 9.694], [8.886, 6.988, 10.236], [9.361, 3.34, 5.297], [0.924, 1.578, 5.17], [7.606, 2.42, 7.907], [9.434, 7.773, 7.815], [8.337, 8.736, 5.496], [10.028, 7.513, 9.243], [4.711, 6.505, 7.145], [5.046, 2.266, 11.46], [7.852, 10.403, 7.411], [9.202, 9.919, 11.713], [9.651, 4.77, 6.041], [9.295, 4.494, 7.613], [0.658, 6.391, 9.006], [6.132, 10.405, 5.453], [3.072, 6.178, 5.211], [9.39, 5.096, 12.009], [4.128, 8.732, 5.681], [7.008, 7.414, 7.231], [8.808, 6.131, 5.706], [6.715, 4.896, 7.995], [2.352, 7.602, 7.277], [9.585, 9.409, 14.403], [8.712, 0.802, 5.055], [1.924, 6.374, 12.093], [2.51, 1.845, 7.366], [9.169, 0.78, 9.565], [6.952, 6.214, 11.836], [0.252, 3.411, 10.564], [8.523, 1.661, 22.872], [3.066, 7.065, 18.822], [8.344, 10.434, 18.869], [7.003, 5.08, 19.078], [0.817, 1.83, 15.598], [8.493, 3.411, 20.917], [1.945, 9.89, 16.952], [9.434, 3.348, 17.146], [0.838, 8.647, 22.945], [4.428, 8.647, 19.25], [1.364, 6.513, 18.02], [9.548, 5.123, 19.175], [4.648, 5.149, 21.401], [8.527, 8.653, 22.881], [8.49, 10.4, 20.925], [1.226, 7.836, 15.768], [5.767, 3.402, 21.105], [3.277, 1.653, 22.884], [8.496, 6.911, 20.916], [4.377, 1.637, 19.331], [0.523, 6.905, 21.116], [3.044, 3.25, 18.749], [0.055, 5.067, 15.239], [3.249, 9.4, 14.71], [3.279, 8.644, 22.872], [7.237, 6.902, 22.498], [9.641, 1.633, 19.239], [9.903, 5.157, 21.403], [5.105, 1.108, 13.817], [3.923, 5.167, 19.022], [7.232, 3.406, 22.498], [3.244, 6.882, 20.924], [0.339, 8.471, 17.651], [3.076, 10.316, 18.77], [9.903, 8.652, 21.414], [3.238, 10.406, 20.927], [3.238, 3.393, 20.918], [3.277, 5.14, 22.878], [9.904, 1.654, 21.41], [0.836, 1.655, 22.94], [0.834, 5.155, 22.936], [7.235, 10.404, 22.506], [5.742, 8.775, 17.383], [4.139, 2.956, 17.112], [0.515, 3.404, 21.119], [1.988, 10.4, 22.515], [6.088, 8.65, 22.929], [0.516, 10.402, 21.132], [8.151, 3.441, 18.805], [8.0, 6.829, 18.793], [6.082, 5.153, 22.927], [9.372, 7.009, 17.264], [8.524, 5.161, 22.868], [0.032, 5.194, 17.175], [5.726, 1.662, 17.753], [4.448, 0.042, 17.263], [1.385, 3.732, 17.786], [1.987, 6.896, 22.508], [8.053, 10.195, 15.472], [1.905, 1.453, 18.687], [4.646, 1.654, 21.407], [9.649, 8.718, 19.305], [6.084, 1.659, 22.931], [7.096, 1.646, 19.251], [7.019, 0.113, 17.265], [4.655, 8.648, 21.405], [0.324, 1.856, 17.453], [5.762, 10.403, 21.121], [6.379, 8.969, 15.51], [1.987, 3.4, 22.506], [5.769, 6.899, 21.107], [6.461, 6.92, 17.378], [3.699, 7.813, 16.889], [2.994, 1.248, 15.346], [5.122, 9.222, 13.623], [0.472, 6.734, 14.396], [1.828, 8.712, 19.114], [6.822, 3.216, 17.217], [9.617, 10.288, 17.169], [9.616, 3.045, 14.639], [7.137, 8.746, 18.939], [5.529, 4.966, 17.314], [7.986, 1.472, 14.832], [1.44, 3.22, 9.242], [1.752, 4.145, 12.101], [7.146, 1.426, 12.757], [2.97, 2.603, 13.306]]}, "structure_after_r2SCAN": {"cell_angstrom": [10.5, 10.5, 28.0], "elements": "Si Si Si O Si O Si O O O O Si Si Si Si O O Si O Si Si O O Si O Si O O Si O O Si O Si O Si Si O Si Si Si O O O O O O O O Si O O O O Si O O O O O O O O O O O O O O O O O O Hf Hf O O O O O O O O O Hf O O O O O O O O Hf O O O Hf O Hf O O Hf O Hf Hf Hf O O O Hf O O Hf Hf O O Hf O O Hf Hf O O O Hf Hf O O Hf Hf O Hf O O O O Hf Hf O O Hf O O O Ca Ca Li O O O Ca O Ca O Li Ca Ca O", "tags": "101111000111011101011101101001101000010001110000010101001001000001010111211112112111222122212111221211221122222222112222112121111211212112121221111111111111111", "positions_angstrom": [[2.887, 7.142, 11.064], [4.583, 10.281, 5.98], [5.557, 6.139, 10.881], [0.859, 0.343, 10.992], [8.304, 9.074, 12.982], [8.143, 3.885, 9.965], [7.96, 3.932, 8.366], [3.571, 0.845, 5.222], [2.392, 4.998, 7.484], [3.235, 0.288, 12.16], [5.897, 6.92, 9.51], [8.446, 6.354, 11.645], [2.43, 1.911, 5.739], [2.381, 10.313, 10.884], [4.352, 3.262, 10.213], [2.959, 0.603, 9.606], [4.439, 0.126, 7.583], [3.842, 1.721, 12.742], [9.932, 1.533, 7.238], [9.142, 3.607, 11.244], [9.906, 10.262, 10.613], [4.432, 7.003, 11.689], [4.771, 2.489, 8.761], [1.936, 8.904, 16.029], [5.166, 4.626, 10.483], [3.667, 1.329, 8.384], [3.115, 6.493, 9.57], [2.744, 3.464, 5.311], [8.448, 7.494, 6.537], [8.829, 7.572, 12.613], [2.586, 8.731, 10.808], [3.612, 7.319, 6.267], [6.761, 9.482, 12.853], [7.721, 10.218, 5.798], [0.664, 5.128, 5.618], [2.115, 6.365, 8.316], [6.062, 6.389, 8.005], [8.48, 2.738, 12.398], [2.249, 4.91, 5.859], [8.604, 1.15, 8.092], [9.87, 1.815, 5.634], [2.786, 3.463, 10.253], [-0.24, 8.831, 9.963], [8.755, 6.718, 10.1], [9.361, 3.34, 5.297], [0.924, 1.578, 5.17], [7.606, 2.42, 7.907], [9.434, 7.773, 7.815], [8.337, 8.736, 5.496], [9.927, 7.425, 9.27], [4.711, 6.505, 7.145], [4.809, 2.292, 11.498], [7.852, 10.403, 7.411], [9.029, 10.122, 11.946], [9.651, 4.77, 6.041], [9.295, 4.494, 7.613], [0.665, 6.423, 9.029], [6.132, 10.405, 5.453], [3.072, 6.178, 5.211], [9.344, 5.079, 12.035], [4.128, 8.732, 5.681], [7.008, 7.414, 7.231], [8.808, 6.131, 5.706], [6.715, 4.896, 7.995], [2.352, 7.602, 7.277], [8.818, 9.198, 14.503], [8.712, 0.802, 5.055], [1.861, 6.407, 11.982], [2.51, 1.845, 7.366], [9.07, 0.731, 9.588], [6.866, 6.071, 11.824], [0.079, 3.206, 10.731], [7.782, 1.855, 22.97], [2.408, 7.257, 18.917], [7.663, 10.635, 18.97], [6.296, 5.261, 19.135], [0.232, 2.058, 15.706], [7.751, 3.606, 21.015], [1.311, 10.094, 17.057], [8.757, 3.517, 17.246], [0.097, 8.841, 23.043], [3.749, 8.848, 19.333], [0.697, 6.715, 18.116], [8.826, 5.32, 19.267], [3.906, 5.343, 21.5], [7.785, 8.847, 22.979], [7.749, 10.594, 21.023], [0.56, 8.081, 15.869], [5.026, 3.596, 21.203], [2.536, 1.847, 22.982], [7.754, 7.105, 21.014], [3.684, 1.822, 19.42], [-0.219, 7.099, 21.214], [2.364, 3.439, 18.845], [-0.763, 5.335, 15.399], [2.67, 9.603, 14.813], [2.537, 8.838, 22.97], [6.495, 7.096, 22.596], [8.948, 1.822, 19.322], [9.162, 5.351, 21.501], [4.83, 1.168, 13.869], [3.24, 5.355, 19.115], [6.49, 3.601, 22.596], [2.502, 7.076, 21.022], [-0.296, 8.648, 17.794], [2.415, 10.517, 18.863], [9.162, 8.846, 21.513], [2.496, 10.6, 21.025], [2.497, 3.587, 21.016], [2.535, 5.334, 22.976], [9.162, 1.848, 21.508], [0.095, 1.849, 23.038], [0.092, 5.349, 23.034], [6.493, 10.598, 22.604], [5.091, 8.976, 17.414], [3.45, 3.132, 17.206], [-0.226, 3.598, 21.217], [1.246, 10.594, 22.613], [5.346, 8.844, 23.027], [-0.225, 10.596, 21.23], [7.454, 3.624, 18.893], [7.287, 7.022, 18.881], [5.341, 5.347, 23.025], [8.689, 7.226, 17.387], [7.782, 5.355, 22.967], [-0.668, 5.387, 17.316], [5.056, 1.845, 17.845], [3.8, 0.234, 17.341], [0.703, 3.936, 17.903], [1.245, 7.09, 22.607], [7.577, 10.291, 15.65], [1.223, 1.648, 18.802], [3.905, 1.848, 21.506], [8.95, 8.93, 19.404], [5.343, 1.854, 23.029], [6.39, 1.838, 19.355], [6.39, 0.338, 17.322], [3.913, 8.842, 21.503], [-0.325, 2.069, 17.553], [5.021, 10.597, 21.219], [5.863, 9.156, 15.557], [1.246, 3.594, 22.604], [5.027, 7.093, 21.205], [5.753, 7.106, 17.454], [3.033, 8.017, 16.976], [2.384, 1.426, 15.38], [4.627, 9.321, 13.683], [-0.635, 7.161, 14.741], [1.163, 8.905, 19.232], [6.15, 3.386, 17.28], [8.999, 10.473, 17.266], [9.03, 3.252, 14.689], [6.438, 8.953, 18.988], [4.845, 5.137, 17.357], [7.612, 1.434, 14.76], [1.255, 2.862, 9.418], [1.589, 4.229, 12.036], [6.842, 1.325, 12.649], [2.692, 2.662, 13.31]]}, "run_times": ["melt and quench of 2 cells with the learned potential PET-MAD, 64 runs (159 atoms): 1,928 to 5,851 s each on 4 vCPUs (AMD EPYC, Intel Xeon).", "r²SCAN relaxation, 124 runs (159 atoms): 124 to 1,254 s each on 16 vCPUs (AMD EPYC, Intel Xeon).", "HSE06 single point, 4 runs (159 atoms): 362 to 1,818 s each on 16 vCPUs (AMD EPYC, Intel Xeon)."]}